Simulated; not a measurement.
{"formula": "LaSi3", "space_group": "Cmcm", "property": "electric field gradients and quadrupole couplings", "method": {"name": "r²SCAN", "program": "dft", "known_error": "In our tests on 74 crystals, 83 quadrupole couplings of various elements lay typically 10% from the measured ones, and within 25% four times in five, though small ones can be far off."}, "notes": ["The gradients are for atoms at rest. Vzz is the tensor's principal value of largest size. A coupling is the size of eQVzz/h, for the isotope's tabulated quadrupole moment Q (Stone, IAEA, INDC(NDS)-0833, 2021). A site's number counts its element's sites in the structure's order."], "caution": "Some of these results are doubtful; see the notes after them.", "values": {"sites": {"La": {"Vzz_1e21_V_per_m2": 3.9, "asymmetry": 0.24, "Vzz_axis": "along a", "isotope": "139La", "quadrupole_coupling_size_MHz": 19.4, "highest_NQR_line_MHz": 4.14}, "Si1": {"Vzz_1e21_V_per_m2": -0.96, "asymmetry": 0.65}, "Si2": {"Vzz_1e21_V_per_m2": -5.45, "asymmetry": 0.36}, "Si3": {"Vzz_1e21_V_per_m2": -5.07, "asymmetry": 0.39}}}, "structure": {"cell": {"a": 3.921, "b": 22.791, "c": 3.847}, "sites": [["La", "4c", 0, 0.09, 0.25], ["Si", "4c", 0, 0.4713, 0.25], ["Si", "4c", 0, 0.6975, 0.25], ["Si", "4c", 0, 0.8003, 0.25]], "relaxed_in": "r²SCAN", "starting_structure": "a guess, made by putting other elements into a known structure and scaling its cell"}, "ground_state": {"method": "r²SCAN", "program": "dft", "energy_above_hull_meV_per_atom": 221, "magnetic_order": "none"}, "notes_on_the_results": {"notes": ["At Si1, Si2 and Si3, a coarser mesh of k-points may change the gradient by up to a quarter, or by 0.04 × 10²¹ V/m² where it is small.", "The remaining notes are on the crystal's structure and ground state.", "The crystal's relaxation moved far from the starting structure.", "Another structure of this formula, one built by analogy with a form of PmSi₃, in space group P6_3/mmc, lies 78 meV per atom below the crystal."]}, "run_times": {"this_property": ["r²SCAN single point with electric field gradients, 2 runs (8 atoms): 8 s (1,056 k-points) and 16 s (2,448 k-points) on 16 vCPUs (AMD EPYC)."]}}